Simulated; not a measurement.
{"formula": "Ag2Ga", "space_group": "P-62m", "property": "surface energy and work function", "of": {"face": "(1 0 -1 0)", "termination": "half a plane of Ag2Ga, with Ag at 2.04 Å beneath it as cut"}, "method": {"name": "r²SCAN on a slab", "program": "dft", "known_error": "In our r²SCAN tests, work functions were 0.2 eV too low on average and up to 0.7 (37 faces of 16 crystals), and five elements' mean surface energies within 21% of measurement; compounds' are untested."}, "notes": ["The surface stress is rough: in our test on one face of a metal, it went from 0.8 to 1.9 N/m with the mesh and the thickness.", "The cut leaves half of one plane on each side, and a face that ends in a whole plane can have very different values.", "The cut breaks 31.1 Ag–Ga (2.71 to 2.87 Å) and 17.8 Ag–Ag (2.99 Å) bonds per nm², for the two new faces together.", "The slab is bare and stoichiometric. A learned potential (PET-OMat) chose its cut and starting positions, from which r²SCAN relaxed it. A reconstruction may have been missed, and no other thickness was tried."], "structure": {"cell": {"a": 7.752, "c": 2.899}, "sites": [["Ag", "3f", 0.3632, 0, 0], ["Ag", "3g", 0.6961, 0, 0.5], ["Ga", "1a", 0, 0, 0], ["Ga", "2d", "1/3", "2/3", 0.5]], "relaxed_in": "r²SCAN", "starting_structure": "a calculated one from the Materials Project", "slab": {"atoms": 36, "thickness_A": 13.4, "surface_cell": {"a": 2.9, "b": 15.5, "gamma": 90.0}}}, "values": {"surface_energy_J_per_m2": 0.94, "work_function_eV": 4.35, "tensile_surface_stress_averaged_over_directions_N_per_m": 1.1, "outer_atoms_move_out_from_slab_middle_A": {"Ga": -0.09, "Ag": {"least": -0.31, "greatest": -0.15}}}, "ground_state": {"method": "r²SCAN", "program": "dft", "energy_above_hull_meV_per_atom": 1, "magnetic_order": "none"}, "notes_on_the_results": {"notes": ["Another cut of this face gives 0.87 J/m²."]}, "run_times": {"this_property": ["The learned potential PET-OMat, first guess at the structure, which DFT may not use (9 atoms): 9 s on 4 vCPUs (Intel Xeon).", "The learned potential PET-OMat, screening and relaxations of candidate slabs, 4 runs (at most 112 atoms): from 42 s (1 face) to 2.5 min (9 faces) on 16 vCPUs, summing to 5.2 min.", "r²SCAN relaxation in a fixed cell, 5 runs (cell with vacuum): from 23 s (18 atoms, 65 k-points, 4 steps) to 70 s (36 atoms, 39 k-points, 4 steps) on 16 vCPUs (AMD EPYC), summing to 3.4 min.", "r²SCAN single point, 6 runs: from 22 s (18 atoms, 133 k-points, cell with vacuum) to 93 s (36 atoms, 76 k-points, cell with vacuum) on 16 vCPUs (AMD EPYC), summing to 5.2 min.", "r²SCAN single point, 2 runs (9 atoms): 28 s (1,127 k-points) and 1.8 min (1,615 k-points) on 4 vCPUs (AMD EPYC).", "r²SCAN single point (9 atoms, 1,330 k-points): 74 s on 4 vCPUs (AMD EPYC 9R45).", "Together these used 3.9 vCPU-hours.", "These runs were for 5 cuts of its faces together."]}}